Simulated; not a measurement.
{"formula": "W3Mo", "space_group": "Immm", "property": "shifts of the vibrations at Γ with pressure", "method": {"name": "harmonic modes at Γ, from force constants by perturbation theory in r²SCAN, in cells with 2% less and more volume, with the shape and atoms relaxed", "program": "The DFT code, with our own scripts for the modes and their slopes", "known_error": "In our only test on a metal, Sb, the slope was nearly twice the measured one, while in 14 insulators without moments, half of 62 measured slopes, all under 10 cm⁻¹ per GPa, were met within 0.4."}, "notes": ["A Grüneisen parameter is −d ln ν/d ln V, and a slope is that times the frequency over the bulk modulus, both at zero pressure and 0 K.", "In our tests, two codes' Grüneisen parameters differed by up to 0.15 for lines above 170 cm⁻¹, and mostly by up to 0.4 for those from 90 to 150, and none under 90 was compared. For a line near 90 cm⁻¹ that pressure softens fast, they were −5.9 and −4.4.", "In our tests on 20 non-magnetic metals in r²SCAN, 1.5 times the k-points along each axis changed the highest line's Grüneisen parameter by 3% or less in 18, and by 10 and 14% in the other two.", "The k-points can move a metal's low modes far: in our tests a denser mesh raised one by half in one metal, and made a large imaginary one real in another.", "The values leave out spin–orbit coupling."], "caution": "Some of these results are doubtful; see the notes after them.", "values": {"highest_mode_slope_cm-1_per_GPa": 1.5, "highest_mode_gruneisen_parameter": 1.82, "least_gruneisen_parameter_of_modes_from_50_cm-1": 1.0, "modes": [{"frequency_cm-1": 136, "symmetry": "B3u", "allowed_in": "infrared", "gruneisen_parameter": 2.1, "slope_cm-1_per_GPa": 0.9, "kinetic_energy_and_motion": "W 99%"}, {"frequency_cm-1": 155, "symmetry": "B2g", "allowed_in": "Raman", "gruneisen_parameter": 2.2, "slope_cm-1_per_GPa": 1.1, "kinetic_energy_and_motion": "W 100%"}, {"frequency_cm-1": 158, "symmetry": "B2u", "allowed_in": "infrared", "gruneisen_parameter": 1.0, "slope_cm-1_per_GPa": 0.5, "kinetic_energy_and_motion": "W 94%"}, {"frequency_cm-1": 181, "symmetry": "Ag", "allowed_in": "Raman", "gruneisen_parameter": 1.01, "slope_cm-1_per_GPa": 0.6, "kinetic_energy_and_motion": "W 100%"}, {"frequency_cm-1": 182, "symmetry": "B3u", "allowed_in": "infrared", "gruneisen_parameter": 2.12, "slope_cm-1_per_GPa": 1.3, "kinetic_energy_and_motion": "Mo 84%, W 16%"}, {"frequency_cm-1": 196, "symmetry": "B1u", "allowed_in": "infrared", "gruneisen_parameter": 1.46, "slope_cm-1_per_GPa": 0.9, "kinetic_energy_and_motion": "W 90%"}, {"frequency_cm-1": 205, "symmetry": "B3g", "allowed_in": "Raman", "gruneisen_parameter": 2.15, "slope_cm-1_per_GPa": 1.4, "kinetic_energy_and_motion": "W 100%"}, {"frequency_cm-1": 244, "symmetry": "B2u", "allowed_in": "infrared", "gruneisen_parameter": 1.98, "slope_cm-1_per_GPa": 1.6, "kinetic_energy_and_motion": "Mo 79%, W 21%"}, {"frequency_cm-1": 258, "symmetry": "B1u", "allowed_in": "infrared", "gruneisen_parameter": 1.82, "slope_cm-1_per_GPa": 1.5, "kinetic_energy_and_motion": "Mo 76%, W 24%"}], "bulk_modulus_GPa": 307, "percent_change_of_axes_for_1_percent_of_volume": {"a": 0.34, "b": 0.33, "c": 0.33}}, "structure": {"cell": {"a": 3.164, "b": 4.476, "c": 8.95}, "sites": [["W", "2a", 0, 0, 0], ["W", "4j", 0.5, 0, 0.2501], ["Mo", "2c", 0.5, 0.5, 0]], "relaxed_in": "r²SCAN", "starting_structure": "a calculated one from the Alexandria database"}, "ground_state": {"method": "r²SCAN", "program": "dft", "energy_above_hull_meV_per_atom": 2, "magnetic_order": "none"}, "notes_on_the_results": {"notes": ["If it's really a metal, free electrons largely hide the infrared lines.", "A separate calculation of its harmonic spectrum, by frozen waves, found no imaginary mode at its own wavevectors."]}, "run_times": {"this_property": ["r²SCAN relaxation in a fixed cell, 6 runs (4 atoms, 3,456 k-points): from 10 s to 14 s (both of those: 1 step) on 16 vCPUs (Intel Xeon), summing to 69 s.", "r²SCAN DFPT Γ-point phonons with their ground state, 3 runs (4 atoms, 3,456 k-points): 7.6 to 8.3 min each on 16 vCPUs (Intel Xeon), summing to 24 min.", "Together these used 6.7 vCPU-hours."]}}